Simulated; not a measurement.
{"formula": "LaAcCrN4", "space_group": "P2_1/m", "property": "spin–orbit splittings at the band edges", "method": {"name": "r²SCAN with spin–orbit coupling", "program": "dft", "known_error": "In our tests on 11 semiconductors with no atom heavier than tellurium, r²SCAN's split-off energies were typically 5% under the measured ones (in Carrier and Wei, arXiv:cond-mat/0403409), while its gaps are usually too narrow, and its spin splittings have had only one test against measurement (Sakano et al., arXiv:1205.3005)."}, "notes": ["The bands, and so the gap, were made self-consistent with spin–orbit coupling, with no atom moved.", "The crystal has an inversion, which with time reversal keeps every level twofold, so no band's spins are split.", "Coordinates of k are in the reciprocal axes of the conventional cell.", "The remaining notes are on the crystal's structure and ground state.", "The gap in r²SCAN is typically 20 to 30% too narrow, by our tests."], "structure": {"cell": {"a": 5.711, "b": 5.632, "c": 7.398, "beta": 109.56}, "sites": [["La", "2e", 0.2067, 0.25, 0.0267], ["Cr", "2e", 0.7762, 0.25, 0.2049], ["Ac", "2e", 0.2957, 0.25, 0.5698], ["N", "2e", 0.5657, 0.25, 0.3294], ["N", "2e", 0.6211, 0.25, 0.9616], ["N", "4f", 0.0315, 0.5081, 0.7344]], "relaxed_in": "r²SCAN", "starting_structure": "a calculated one from the Alexandria database"}, "values": {"r²SCAN_gap_without_the_coupling_eV": 2.05, "r²SCAN_gap_with_the_coupling_eV": 2.05, "valence_top_at": "near k = (0.44, 0, 0.21)", "conduction_bottom_at": "near k = (0.17, 0, −0.06)", "valence_spin_splitting_meV": 0, "valence_spin_splitting_coefficient_α_eV_Å": 0, "conduction_spin_splitting_meV": 0, "conduction_spin_splitting_coefficient_α_eV_Å": 0}, "ground_state": {"method": "r²SCAN", "program": "dft", "energy_above_hull_meV_per_atom": 51, "magnetic_order": "none"}, "notes_on_the_results": {"notes": ["Without the coupling, neither edge is a threefold level that lies clear of the other bands, so no split-off energy is given."]}, "run_times": {"this_property": ["r²SCAN+SOC single point with band energies (14 atoms, 48 k-points, with a search for the band edges over many further k-points): 11 min on 16 vCPUs (Intel Xeon)."]}}